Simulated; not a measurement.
{"formula": "Y4AlTe3", "space_group": "Cmmm", "property": "relaxed structure and formation energy", "method": {"name": "r²SCAN+rVV10", "program": "dft"}, "notes": ["A learned potential took the relaxation's first steps, and DFT finished it. No distortion of lower symmetry was looked for, except any that an order of spins or orbitals brings, so the crystal may be unstable against one.", "The values with spin–orbit coupling rest on a further run, with no atom moved. All the others leave it out.", "The hull is built from a list of measured and predicted phases of these elements, in the same method. Most of those were relaxed by a learned potential and then loosely by DFT, which in a few left the potential's cell as it was.", "In our tests the cohesive energies of 22 transition metals missed by 0.4 eV per atom on average, and a compound carries its elements' errors in proportion.", "The states at the Fermi level are averaged over about 0.1 eV.", "A label such as Y1 counts that element's sites, in the structure's order.", "The formation energy is relative to hcp Y (ferromagnetic in r²SCAN+rVV10, unlike the real metal; the moments lower that metal by about 40 meV per Y atom), fcc Al and trigonal Te.", "Our list of phases has no other structure of this formula, so none was compared."], "values": {"formation_energy_eV_per_atom": -1.29, "energy_above_hull_meV_per_atom": 39, "cohesive_energy_eV_per_atom": 4.87, "band_gap_eV": 0.0, "states_at_fermi_level_per_eV_per_atom": 0.43, "unenhanced_sommerfeld_coefficient_mJ_per_K2_per_mol_of_atoms": 1.01, "density_g_per_cm3": 5.51, "volume_Å3_per_atom": 28.83, "magnetic_order": "none", "formation_energy_with_spin_orbit_eV_per_atom": -1.284, "band_gap_with_spin_orbit_eV": 0.0, "states_at_fermi_level_with_spin_orbit_per_eV_per_atom": 0.43, "dimensions_of_bonding": 3, "is_polar": false, "nearest_neighbours_Å": {"Y–Al": 2.91, "Y–Te": 3.07}, "neighbours": {"Y1": "2 Al at 2.97 Å and 4 Te (2 at 3.08 and 2 at 3.16 Å)", "Y2": "1 Al at 2.91 Å and 5 Te (4 at 3.07 and 1 at 3.23 Å)", "Al": "6 Y (2 at 2.91 and 4 at 2.97 Å) [octahedron]", "Te1": "6 Y (4 at 3.16 and 2 at 3.23 Å)", "Te2": "6 Y (4 at 3.07 and 2 at 3.08 Å)"}, "lowest_mixture_of_other_formulas": [{"formula": "Y6AlTe5", "space_group": "C2/m", "share_of_atoms": 0.75, "formation_energy_eV_per_atom": -1.414, "structure_is_from": "Alexandria"}, {"formula": "Y2AlTe", "space_group": "Cmcm", "share_of_atoms": 0.25, "formation_energy_eV_per_atom": -1.073, "structure_is_from": "Alexandria"}], "energy_above_that_mixture_meV_per_atom": 39}, "structure": {"cell": {"a": 8.807, "b": 12.289, "c": 4.262}, "sites": [["Y", "4g", 0.2657, 0, 0], ["Y", "4j", 0, 0.2628, 0.5], ["Al", "2c", 0.5, 0, 0.5], ["Te", "2d", 0, 0, 0.5], ["Te", "4e", 0.25, 0.25, 0]], "relaxed_in": "r²SCAN+rVV10", "before_relaxation": {"source": "a calculated one from the Alexandria database", "space_group": "Cmmm", "cell": {"a": 8.855, "b": 12.348, "c": 4.274}, "sites": [["Y", "4g", 0.2657, 0, 0], ["Y", "4j", 0, 0.2626, 0.5], ["Al", "2c", 0.5, 0, 0.5], ["Te", "2d", 0, 0, 0.5], ["Te", "4e", 0.25, 0.25, 0]]}}, "notes_on_the_results": {"notes": ["Through its 4 Te, Y1 shares edges with 5 Y, and corners with 10 Y (Y–Te–Y 85 to 180°). Through its 5 Te, Y2 shares edges with 8 Y, and corners with 9 Y (Y–Te–Y 85 to 180°). That count leaves out Al.", "No lower state came from starting with parallel spins."], "on_the_method": {"known_error": "On compounds with a large volume per atom in our tests, it missed measured formation enthalpies by 0.06 eV per atom and volumes by 1.7% on average. Its competing phases and elements may have used any of our builds. Put on one zero, their energies agreed within 0.13 meV per atom in nine of ten, but about one magnetic run in fifty ended in another state."}}, "run_times": {"relaxation_and_ground_state": ["The learned potential PET-MAD, first guess at the structure, which DFT may not use (8 atoms): 12 s on 4 vCPUs (AMD EPYC).", "r²SCAN+rVV10 single point, 5 runs (8 atoms): from 12 s (144 k-points, light settings) to 19 s (384 k-points) on 4 vCPUs (AMD EPYC), summing to 74 s.", "r²SCAN+rVV10 relaxation, 2 runs (8 atoms, 5 steps): 11 s (144 k-points) and 17 s (384 k-points) on 16 vCPUs (AMD EPYC).", "r²SCAN+rVV10 single point with band energies (8 atoms, 224 k-points, bands at 183 k-points): 10 s on 16 vCPUs (AMD EPYC).", "r²SCAN+rVV10 single point with density of states (8 atoms, 105 k-points, 840-point k-mesh for the density of states): 9 s on 16 vCPUs (AMD EPYC).", "r²SCAN+rVV10+SOC single point with density of states (8 atoms, 105 k-points, 840-point k-mesh for the density of states): 19 s on 16 vCPUs (AMD EPYC).", "Together these used 23 vCPU-minutes."]}}